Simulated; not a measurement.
{"formula": "Sc6Zn5", "space_group": "Immm", "property": "orbital make-up of the electronic states", "method": {"name": "r²SCAN, with Löwdin's projections of the states", "program": "our DFT code", "known_error": "In our tests on 61 crystals, our DFT code and VASP agreed within 0.05 eV on a centre and 1 point on a share nine times in ten, but another choice of orbitals often changes a share by 10 to 60% of itself, and typically moves a centre by 0.1 eV, or by 0.3 for an early metal's d and 0.7 for a metal's p."}, "notes": ["Our DFT code projects the states on free atoms' orbitals, made orthogonal by Löwdin's method, and our own script averages over energy, so counts and shares are approximate.", "A shell's centre is the mean energy of the middle 80% of its filled states, over all its element's atoms, and its marks are the means around their 10% and 90% points. Its count includes its share of the bonds, so a formally empty shell has one too.", "In our tests against measurement (in arXiv:1505.05245 and arXiv:2007.11150), r²SCAN put the d states of Zn and Cd 1.6 to 3.2 eV too high.", "Energies are from the Fermi level, and states are counted down to −17 eV. A shell may have gaps between its marks, so its centre is a mean and needn't be a level. Weight in a distant band can pull a mark far out, and the centre too.", "Densities of states are of both spins, and are converged to about 5%, except beside narrow peaks and in dips. Those at the Fermi level are averaged over about 0.1 eV, so beside a steep edge they take in its tail.", "The rest of the states lies in shells that aren't named, such as most elements' outer s, or in no orbital, as between the atoms. Most metals' empty p shells aren't projected on, so their neighbours' counts and shares take in part of that weight.", "The d shell of Sc is wide enough to take in part of the neighbours' states, so its weight in the filled states and at the Fermi level can be too high."], "values": {"filled_shells": {"Sc 3d": {"electrons_per_atom": 2.1, "centre_eV": -1.44, "lower_mark_eV": -4.5, "upper_mark_eV": -0.2}, "Zn 3d": {"electrons_per_atom": 9.9, "centre_eV": -7.25, "lower_mark_eV": -7.4, "upper_mark_eV": -7.1}}, "states_at_the_fermi_level_per_eV_per_atom": 0.88, "mean_states_per_eV_per_atom_in_ranges_from_the_fermi_level": {"−1.5 to 0 eV": 0.74, "−0.3 to 0 eV": 0.75, "0 to 0.3 eV": 1.06, "0 to 1.5 eV": 0.92}, "shares_at_the_fermi_level_percent": {"Sc 3d": 79, "Zn 3d": 1, "the rest": 20}, "states_at_the_fermi_level_per_eV_per_atom_of_its_element": {"Sc 3d": 1.26, "Zn 3d": 0.023}}, "structure": {"cell": {"a": 4.608, "b": 6.761, "c": 13.848}, "sites": [["Sc", "4g", 0, 0.2593, 0], ["Sc", "8l", 0, 0.2426, 0.3396], ["Zn", "2b", 0, 0.5, 0.5], ["Zn", "4i", 0, 0, 0.1698], ["Zn", "4j", 0.5, 0, 0.3245]], "relaxed_in": "r²SCAN", "starting_structure": "a calculated one from the Alexandria database"}, "ground_state": {"method": "r²SCAN", "program": "our DFT code", "energy_above_hull_meV_per_atom": 92, "magnetic_order": "none"}, "notes_on_the_results": {"notes": ["Within 1.5 eV of the Fermi level the density of states, per eV and atom and averaged over about 0.1 eV, is highest (1.17) at +1.30 eV. Within 1.5 eV of the Fermi level it is lowest (0.53) at +0.85 eV."]}, "run_times": {"this_property": ["Our DFT code, r²SCAN single point with density of states (11 atoms, 8×8×8 k-mesh, 15×15×15 k-mesh for the density of states): 40 s on 16 vCPUs (AMD EPYC)."]}}